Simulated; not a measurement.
{"formula": "Cs2PtNpO6", "space_group": "I4/mmm", "property": "orbital make-up of the electronic states", "method": {"name": "r²SCAN, with Löwdin's projections of the states", "program": "our DFT code", "known_error": "In our tests on 61 crystals, our DFT code and VASP agreed within 0.05 eV on a centre and 1 point on a share nine times in ten, but another choice of orbitals often changes a share by 10 to 60% of itself, and typically moves a centre by 0.1 eV, or by 0.3 for an early metal's d and 0.7 for a metal's p."}, "notes": ["Our DFT code projects the states on free atoms' orbitals, made orthogonal by Löwdin's method, and our own script averages over energy, so counts and shares are approximate.", "A shell's centre is the mean energy of the middle 80% of its filled states, over all its element's atoms, and its marks are the means around their 10% and 90% points. Its count includes its share of the bonds, so a formally empty shell has one too.", "What a shell has below the lowest energy that is counted, as in the 2s bands of N, O and F, is left out, so its count can be short.", "Energies are from the valence-band top, and states are counted down to −12 eV, or −17 for Cs 5p. A shell may have gaps between its marks, so its centre is a mean and needn't be a level. Weight in a distant band can pull a mark far out, and the centre too.", "In reality the 5f states of Np are much changed by spin–orbit coupling and by correlation, which are left out, so their figures are only a rough guide.", "The shares of the highest filled and the lowest empty state are means over any states that are degenerate with them. Those within 0.3 eV can differ, since a flatter band nearby can outweigh that state.", "The rest of the states lies in shells that aren't named, such as most elements' outer s, or in no orbital, as between the atoms. Most metals' empty p shells aren't projected on, so their neighbours' counts and shares take in part of that weight.", "The empty d shell of Cs isn't projected on, so the other atoms' shares take in part of that weight.", "The d shell of Np is wide enough to take in part of the neighbours' states, so its weight in the filled states can be too high.", "These states are calculated without spin–orbit coupling, which would split Cs 5p and Pt 5d, and could mix or swap the make-up of the band edges.", "The remaining notes are on the crystal's structure and ground state.", "A partly filled 5f shell has several states in r²SCAN, and a calculation can end in one that is up to 0.1 eV per atom above the lowest, with another gap and another ranking of the magnetic orders.", "The ground state's moments on neptunium are the spins alone, without the orbital moments that spin–orbit coupling brings. The real moments on neptunium, and their order, may be quite different, or they may vanish.", "r²SCAN puts the filled 5f levels of neptunium too high and the empty ones too low, so the real gap may be much wider than r²SCAN's, as it was by 1.5 to 2 eV in our tests of three dioxides.", "The ground state's two gaps alone don't show whether spin–orbit coupling has inverted the bands.", "The magnetic orders were compared without spin–orbit coupling, which is strong on Pt, and can change which is lowest.", "r²SCAN can choose the wrong magnetic order, or give one to a crystal that really has none."], "caution": "The crystal's structure or ground state is in some doubt; see the notes after the results.", "structure": {"cell": {"a": 5.83, "c": 11.048}, "sites": [["Cs", "4d", 0, 0.5, 0.25], ["Pt", "2a", 0, 0, 0], ["Np", "2b", 0, 0, 0.5], ["O", "4e", 0, 0, 0.3329], ["O", "8h", 0.2323, 0.2323, 0]], "relaxed_in": "r²SCAN", "starting_structure": "a calculated one from the Alexandria database"}, "values": {"filled_shells": {"Cs 5p": {"electrons_per_atom": 5.9, "centre_eV": -7.31, "lower_mark_eV": -7.7, "upper_mark_eV": -6.0}, "Pt 5d": {"electrons_per_atom": 7.6, "centre_eV": -3.78, "lower_mark_eV": -6.5, "upper_mark_eV": -0.6}, "Np 6d": {"electrons_per_atom": 1.7, "centre_eV": -4.02, "lower_mark_eV": -7.2, "upper_mark_eV": -2.1}, "Np 5f": {"electrons_per_atom": 3.7, "centre_eV": -1.72, "lower_mark_eV": -3.8, "upper_mark_eV": 0.0}, "O 2p": {"electrons_per_atom": 4.7, "centre_eV": -2.99, "lower_mark_eV": -5.7, "upper_mark_eV": -1.0}}, "shares_within_0.3_eV_of_the_valence_band_top_percent": {"Np 5f": 43, "O 2p": 38, "Pt 5d": 17, "Np 6d": 1, "the rest": 2}, "shares_within_0.3_eV_of_the_conduction_band_bottom_percent": {"O 2p": 47, "Pt 5d": 36, "Np 5f": 12, "Np 6d": 2, "the rest": 3}, "shares_of_the_highest_filled_state_percent": {"Np 5f": 92, "O 2p": 5, "Pt 5d": 2, "the rest": 1}, "shares_of_the_lowest_empty_state_percent": {"O 2p": 38, "Pt 5d": 35, "Np 5f": 22, "the rest": 4}}, "ground_state": {"method": "r²SCAN", "program": "our DFT code", "energy_above_hull_meV_per_atom": 79, "magnetic_order": "antiferromagnetic"}, "notes_on_the_results": {"notes": ["The highest energy at which Cs 5p holds most of the states is −6.84 eV, with no empty range between that and the next filled states.", "The remaining notes are on the crystal's structure and ground state.", "A distortion to a lower symmetry strains the crystal by up to 1.1% and shifts atoms by up to 0.09 Å, which is averaged out in the structure that is given."]}, "run_times": {"this_property": ["Our DFT code, r²SCAN single point with density of states (20 atoms, 100 k-points, 567-point k-mesh for the density of states, spin-polarised): 78 s on 16 vCPUs (Intel Xeon)."]}}